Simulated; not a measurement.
{"title": "Selective deposition: binding and first reactions of butanal on β-Si₃N₄(0001) with 6.0 OH and 6.0 NH per nm²", "notation": "A star marks what is bound to the surface. ·H marks a molecule or ligand that has taken up a hydrogen.", "series": [{"series": "Selective deposition: butanal on each surface", "what_changes": "the surface"}, {"series": "Selective deposition: each inhibitor on β-Si₃N₄(0001) with 6.0 OH and 6.0 NH per nm²", "what_changes": "the inhibitor"}], "method": {"slab": "The slab was cut from the bulk crystal, with five atomic planes. Its lowest layers are held at the bulk's places, and their cut bonds are capped with H. Its top was annealed with the learned potential PET-MAD-S 1.6, and r²SCAN+rVV10 then chose among several forms. For this record DFT relaxed all but the 60 held atoms of the slab's 150 (Si₄₅N₆₀H₃₆O₉), in a periodic cell of 13.16 by 13.16 Å at 120° (1.50 nm²) that is 27.5 Å high.", "dft": "Plane-wave PAW DFT, with a cutoff of 540 eV (around which the plane waves fade out), the Γ point alone, Gaussian smearing of 0.01 eV and a dipole correction. Each gas is one molecule in a box, at the same cutoff. Structures were converged on r²SCAN+rVV10's own forces, to 0.03 eV/Å unless a doubt says otherwise, by our optimiser, in which a learned potential only chooses the next point. Each energy is then a single point with a search for lower electronic states, magnetic ones included. The values in HSE06-D3(BJ), optB88-vdW, rev-vdW-DF2 and ωB97M-V are such single points on r²SCAN+rVV10's structures, and not those methods' own minima or saddles.", "search_for_poses": "Poses of the whole molecule were proposed by the learned potential PET-MAD-S 1.6.0 and another learned potential, from 240 starts and by brief heating. DFT relaxed 6 of the lowest. The bound state is the lowest that stayed whole, of those and of the reactions' own starts, and a lower one may exist.", "search_for_reactions": "The sorts of reaction were chosen by rule, from the molecule's groups and the face's sites. Each was searched with the potential PET-MAD (PET-MAD-S 1.6, learned from r²SCAN without spin), with D3(BJ) added, from many docked starts at a few sites of each kind and from the lowest poses, by climbing from half-made bonds and by driving them. A second search with a learned potential proposed further paths. DFT followed the likeliest paths of the likeliest sorts, going by their tops and by how firmly their products are held. A product is its own path's, and a lower one may lie at another site. A saddle has a negative curvature in DFT, and was followed down on both sides. No barrier was searched for between the gas, the bound state and a path's own start. A lower path, or another reaction altogether, may exist.", "warnings": "The optimiser's points go through the program's interface for dynamics, which can warn of a trajectory's energy whenever the search jumps to an unrelated structure. A real change of electronic state at a given structure shows against its single point, and is then listed as a doubt.", "states": "All of these are r²SCAN+rVV10's, unless a key names another method. An atom's number is its place in the cell, and a bonded neighbour is any atom within about 1.3 times the sum of the covalent radii, which at a saddle can be a mere contact. Energies count from the surface before the step, with any arriving gas far away. An imaginary wavenumber is from DFT's curvature along a direction that the optimiser's model gave, so its size is a lower limit. A slab's gap and edges are those of the whole thin slab at its k-points, surface states and underside included, so they aren't the material's own. Where a molecule has no bound empty level, its LUMO is a state of its box. The dipole is the whole cell's, and is positive where its positive end is on top. Positions are those of the molecule and the atoms that hold it, with the vacuum along +z."}, "known_errors": ["This method's transition states missed our check against measurements: r²SCAN+rVV10 put 18 of 19, mostly of small molecules on silicon and metals, lower against the gas than experiments do, and was off by 0.38 eV on average (76% of their mean size, or 3.7 decades in a rate at 250 °C), and rev-vdW-DF2 by 0.30 eV (59%). A second check judged r²SCAN+rVV10's mean errors by pass marks that we fixed beforehand. Its measurements are mostly of small molecules, and its desorptions mostly of weakly bound ones, near 200 K. The 55 free-energy barriers to desorption from metals were 22% off, mostly too high, which passes, but is no better than guessing one value for all (rev-vdW-DF2 was 30% off, mostly too low, and misses). Without Au and Ag r²SCAN+rVV10's error is 32%, which would miss. The 31 on bare oxides and graphite were 18% off, which passes (rev-vdW-DF2 was 29% off, and misses). The 20 prefactors of desorption were 1.5 decades off, mostly too high, which only just passes, but is no better than guessing one value for all. The 16 free-energy barriers to a first reaction on metals were 26% off, mostly too low, which misses (rev-vdW-DF2 was 26% off, mostly too low, and misses). The 14 free-energy barriers to a layer's decomposition on metals were 51% off, mostly too high, which misses, and is no better than guessing one value for all (rev-vdW-DF2 was 50% off, and misses). The worst was four times too high, in a perfect layer that left its fragments no free site, and 3 more layers gave no value. The 10 chances that a precursor reacts at a collision were 4.2 decades off, too high in 8, which misses, and is no better than guessing one value for all (rev-vdW-DF2 was 4.0 decades off, too high in 8, and misses). About half of those references are our estimates from the dose that saturates a face, whereas the calculation is for its best site. The 12 chances that H₂ or CH₄ reacts at a collision with a metal were 1.6 decades off, too high in 12, which passes (rev-vdW-DF2 was 1.0 decades off, too high in 10, and passes). The 43 full layers' densities were 27% off, which misses. On metals the outcome was right for 42 of 43 molecules that react on heating, and 18 of 27 that leave whole, which misses. Another 5 of its slowest cases hadn't ended. No rate was checked for a precursor of Mo, Ru or Hf, on a native oxide, or for any precursor on a layer.", "In r²SCAN+rVV10, 39 bound states moved by 0.02 eV on average (1% of the binding), and by 0.2 eV at most. The tops of 34 fastest reactions moved by 0.11 eV (11% of the barrier): four were lower by 0.1 to 0.5 eV, and three were higher, the worst by 0.8 and 1.2 eV. Once a slower reaction's top fell by 0.5 eV, which made it the fastest. Both searches share their potentials and their rules for sites, so they can miss the same path.", "Outside the rates, energies are electronic ones, extrapolated to no smearing, with no zero-point, thermal or entropy terms and no spin–orbit coupling. They hold for this slab and coverage, and the slab's size wasn't varied for this case.", "The face is one ideal slab, without steps, defects or impurities other than any that its description names, and it carries one such molecule in each cell.", "These are calculated steps on ideal slabs, and no forecast of whether or where a film grows, even where the methods agree. A rule that we built on such steps called 22 of 50 published cases of selective deposition rightly (44%), where always saying “no selectivity” gets 25.", "The hydroxylated Si₃N₄ slab isn't in its lowest form. The values here count from the slab as it was prepared, unless they say otherwise."], "binding": {"value": {"quantity": "adsorption energy, which is negative where it binds. With its sign turned it's the barrier to desorption, if none lies in the way of adsorption", "eV": {"r²SCAN+rVV10": -0.78, "HSE06-D3(BJ)": -0.75, "optB88-vdW": -0.84, "rev-vdW-DF2": -0.69, "ωB97M-V": -0.79}, "agreement": "The slab's 5 methods with dispersion agree on the sign, and span 0.15 eV, or 19% of r²SCAN+rVV10's value."}, "relaxed_poses_above_the_lowest_in_r²SCAN+rVV10_eV": "0.00, 0.02, 0.08, 0.08, 0.13, 0.13. These are the relaxations' own energies, before any search for a lower magnetic state.", "held_by": "2 hydrogen bonds between its O and the face's H", "shortest_distances_Å": {"its O to the face's H": 1.79}, "states": {"the surface alone": {"bonded_neighbours_Å": {"H142": "O139 0.97", "H149": "O146 0.97"}, "bader_charges_e": {"H142": 0.61, "H149": 0.61}, "gap_eV": {"r²SCAN+rVV10": 4.69, "HSE06-D3(BJ)": 5.07}, "band_edges_from_the_vacuum_eV": {"r²SCAN+rVV10": {"highest_filled": -6.61, "lowest_empty": -1.92}, "HSE06-D3(BJ)": {"highest_filled": -7.25, "lowest_empty": -2.17}}, "dipole_e_Å": -1.2}, "the free molecule": {"bonded_neighbours_Å": {"O155": "C154 1.20"}, "bader_charges_e": {"O155": -1.17}, "homo_lumo_gap_eV": {"r²SCAN+rVV10": 4.53, "HSE06-D3(BJ)": 5.95}}, "the bound molecule": {"bonded_neighbours_Å": {"H142": "O139 0.97", "H149": "O146 0.97", "O155": "C154 1.22"}, "bader_charges_e": {"H142": 0.65, "H149": 0.64, "O155": -1.21, "sum over the atoms from the gas": 0.05}, "gap_eV": {"r²SCAN+rVV10": 3.22, "HSE06-D3(BJ)": 4.41}, "dipole_e_Å": -0.41}}, "vibrations": {"method": "r²SCAN+rVV10, harmonic, with imaginary wavenumbers written as negative", "moving_atoms": "C4H10O", "zero_point_energy_less_the_reactants_eV": 0.04, "wavenumbers_per_cm": [3458, 3418, 3109, 3098, 3073, 3034, 3021, 3019, 2980, 2916, 1733, 1496, 1493, 1478, 1429, 1407, 1405, 1380, 1317, 1307, 1255, 1149, 1139, 1057, 997, 987, 975, 948, 868, 797, 715, 654, 631, 592, 357, 252, 235, 193, 126, 116, 85, 72, 64, 44, 19]}, "positions_Å": "O139 -2.31 16.34 14.32; H142 -1.53 16.06 14.83; O146 0.22 12.68 14.36; H149 -0.13 13.51 14.72; C151 -0.03 18.99 17.62; C152 -0.25 17.71 16.82; C153 0.75 16.63 17.18; C154 0.61 15.35 16.45; O155 -0.29 15.09 15.66; H156 -0.75 19.75 17.34; H157 0.97 19.39 17.42; H158 -0.12 18.81 18.69; H159 -1.27 17.34 16.98; H160 -0.16 17.93 15.76; H161 0.72 16.37 18.25; H162 1.78 16.96 17.01; H163 1.38 14.58 16.65"}, "reactions": [{"sort": "addition of the face's O–H across its C=O bond", "equation": "O–H* + butanal → O–(butanal·H)*", "reacting_bonds": {"where_the_path's_search_began": "at an OH bonded to one Si, with that group's own hydrogen", "bonds_to_form": ["H136–O155", "C154–O133"], "bonds_to_break": ["O133–H136"]}, "outcome": "One saddle was found on the path.", "doubts": ["Some of these results are doubtful; see the notes after them."], "clusters": "A value “on a cluster” is the slab's in ωB97M-V, plus the named method's less ωB97M-V's on C4H18N2O2Si3, which is cut from each structure around the reacting atoms, with H on its 8 cut bonds. A gas is its own cluster. Those runs are the DFT code's, all-electron and scalar-relativistic, with the functionals in x2c-TZVPPall with added diffuse functions, and with no counterpoise correction. CCSD(T) is on restricted Hartree–Fock orbitals, with a frozen core and frozen natural orbitals, in x2c-TZVPPall, and MP2 adds the step to x2c-QZVPPall with diffuse functions, without extrapolating. Whatever the cluster leaves out, such as most of a molecule's binding by dispersion, stays the hybrid's. As a test of the cut, the change from r²SCAN+rVV10 to ωB97M-V in the barrier differs by 0.00 eV between cluster and slab, or 0% of that value.", "values": [{"quantity": "barrier, from the bound molecule to the highest saddle", "eV": {"r²SCAN+rVV10": 0.73, "HSE06-D3(BJ)": 0.77, "optB88-vdW": 0.77, "rev-vdW-DF2": 0.71, "ωB97M-V": 0.88}, "agreement": "The slab's 5 methods with dispersion span 0.17 eV, or 23% of r²SCAN+rVV10's value."}, {"quantity": "energy of the highest saddle, from the reactants apart", "eV": {"r²SCAN+rVV10": -0.05, "CCSD(T) on a cluster": 0.12, "HSE06-D3(BJ)": 0.03, "optB88-vdW": -0.08, "rev-vdW-DF2": 0.02, "ωB97M-V": 0.08}, "agreement": "The slab's 5 methods with dispersion disagree on the sign, and span 0.16 eV, about a value near zero. CCSD(T) on a cluster has the opposite sign to r²SCAN+rVV10."}, {"quantity": "reaction energy with all the products on the surface, from the reactants apart", "eV": {"r²SCAN+rVV10": -0.89, "CCSD(T) on a cluster": -0.88, "HSE06-D3(BJ)": -0.92, "optB88-vdW": -0.87, "rev-vdW-DF2": -0.76, "ωB97M-V": -0.93}, "agreement": "The slab's 5 methods with dispersion agree on the sign, and span 0.17 eV, or 19% of r²SCAN+rVV10's value."}], "states": [{"state": "the path's start", "is": "a minimum", "energy_eV": -0.74, "lengths_Å": {"H136–O155": 2.71, "C154–O133": 2.68, "O133–H136": 0.98}, "bonded_neighbours_Å": {"O133": "H136 0.98, Si85 1.64", "H136": "O133 0.98", "C154": "H163 1.11, O155 1.22, C153 1.49", "O155": "C154 1.22"}, "bader_charges_e": {"O133": -1.47, "H136": 0.61, "C154": 1.03, "O155": -1.22, "sum over the atoms from the gas": 0.03}, "gap_eV": {"r²SCAN+rVV10": 3.34, "HSE06-D3(BJ)": 4.51}, "dipole_e_Å": -0.49}, {"state": "the saddle", "is": "a saddle", "energy_eV": -0.05, "lengths_Å": {"H136–O155": 2.07, "C154–O133": 1.55, "O133–H136": 1.86}, "angles_deg": {"O133–H136–O155": 74, "H136–O133–C154": 82}, "imaginary_wavenumber_per_cm": 61, "bonded_neighbours_Å": {"O133": "C154 1.55, Si85 1.63", "H136": "N103 1.04", "C154": "H163 1.10, O155 1.34, O133 1.55, C153 1.52", "O155": "C154 1.34"}, "bader_charges_e": {"O133": -1.41, "H136": 0.49, "C154": 1.04, "O155": -1.27, "sum over the atoms from the gas": -0.16}, "gap_eV": {"r²SCAN+rVV10": 4.64, "HSE06-D3(BJ)": 5.06}, "dipole_e_Å": -1.1, "other_bonds_since_the_reactants": "N103–H136 formed"}, {"state": "the path's end", "is": "a minimum", "energy_eV": -0.89, "lengths_Å": {"H136–O155": 0.97, "C154–O133": 1.43, "O133–H136": 2.64}, "bonded_neighbours_Å": {"O133": "C154 1.43, Si85 1.64", "H136": "O155 0.97", "C154": "H163 1.10, O155 1.41, O133 1.43, C153 1.51", "O155": "H136 0.97, C154 1.41"}, "bader_charges_e": {"O133": -1.44, "H136": 0.61, "C154": 1.05, "O155": -1.18, "sum over the atoms from the gas": 0.0}, "gap_eV": {"r²SCAN+rVV10": 4.68, "HSE06-D3(BJ)": 5.07}, "dipole_e_Å": -0.85}], "positions_Å": {"the saddle": "Si85 1.52 2.23 13.04; N103 2.15 -1.04 13.00; O133 2.03 1.33 14.29; H136 1.62 -0.33 13.55; C151 1.43 3.93 17.73; C152 1.90 2.78 16.85; C153 0.74 1.96 16.31; C154 1.14 0.78 15.44; O155 0.13 0.08 14.92; H156 2.27 4.51 18.12; H157 0.86 3.56 18.59; H158 0.79 4.61 17.17; H159 2.49 3.18 16.02; H160 2.58 2.13 17.41; H161 0.06 2.61 15.74; H162 0.15 1.55 17.13; H163 1.89 0.16 15.97", "the path's end": "Si85 1.54 2.22 13.02; O133 2.12 1.35 14.29; H136 0.46 -0.55 15.07; C151 2.18 4.37 17.43; C152 2.48 3.05 16.72; C153 1.21 2.30 16.34; C154 1.49 1.05 15.53; O155 0.28 0.37 15.34; H156 3.09 4.89 17.69; H157 1.61 4.20 18.35; H158 1.58 5.02 16.78; H159 3.07 3.26 15.83; H160 3.10 2.41 17.37; H161 0.55 2.96 15.76; H162 0.66 2.00 17.23; H163 2.20 0.40 16.05"}, "notes_on_the_results": {"doubts": ["Its top has no imaginary vibration among the atoms that were moved, so it's very flat, or needs more of the face to move."]}}, {"sort": "addition of the face's N–H across its C=O bond", "equation": "N–H* + butanal → N–(butanal·H)*", "reacting_bonds": {"where_the_path's_search_began": "at an NH bonded to two Si, with that group's own hydrogen", "bonds_to_form": ["H127–O155", "C154–N103"], "bonds_to_break": ["N103–H127"]}, "outcome": "Two saddles were found on the path. The product has a lower form, which a learned potential found and DFT relaxed, and the way to it wasn't calculated. The reaction energy is that form's.", "doubts": ["Some of these results are doubtful; see the notes after them."], "values": [{"quantity": "barrier, from the bound molecule to the highest saddle", "eV": {"r²SCAN+rVV10": 2.28, "HSE06-D3(BJ)": 2.34, "optB88-vdW": 2.28, "rev-vdW-DF2": 2.22, "ωB97M-V": 2.45}, "agreement": "The slab's 5 methods with dispersion span 0.23 eV, or 10% of r²SCAN+rVV10's value."}, {"quantity": "energy of the highest saddle, from the reactants apart", "eV": {"r²SCAN+rVV10": 1.5, "HSE06-D3(BJ)": 1.59, "optB88-vdW": 1.44, "rev-vdW-DF2": 1.53, "ωB97M-V": 1.66}, "agreement": "The slab's 5 methods with dispersion agree on the sign, and span 0.22 eV, or 15% of r²SCAN+rVV10's value."}, {"quantity": "reaction energy with all the products on the surface, from the reactants apart", "eV": {"r²SCAN+rVV10": 0.79, "HSE06-D3(BJ)": 0.76, "optB88-vdW": 0.84, "rev-vdW-DF2": 0.91, "ωB97M-V": 0.74}, "agreement": "The slab's 5 methods with dispersion agree on the sign, and span 0.17 eV, or 22% of r²SCAN+rVV10's value."}], "states": [{"state": "saddle 2", "is": "a saddle", "energy_eV": 1.5, "lengths_Å": {"H127–O155": 0.99, "C154–N103": 2.22, "N103–H127": 2.81}, "angles_deg": {"N103–H127–O155": 80, "H127–N103–C154": 40}, "imaginary_wavenumber_per_cm": 82, "bonded_neighbours_Å": {"N103": "Si93 1.66, Si67 1.68", "H127": "O155 0.99", "C154": "H163 1.08, O155 1.30, C153 1.48", "O155": "H127 0.99, C154 1.30"}, "bader_charges_e": {"N103": -2.15, "H127": 0.63, "C154": 0.81, "O155": -1.19, "sum over the atoms from the gas": -0.01}, "gap_eV": {"r²SCAN+rVV10": 3.39, "HSE06-D3(BJ)": 4.41}, "dipole_e_Å": -0.55}, {"state": "the settled product", "bonded_neighbours_Å": {"N103": "C154 1.51, Si93 1.71, Si67 1.75", "H127": "O155 0.97", "C154": "H163 1.08, O155 1.43, N103 1.51, C153 1.55", "O155": "H127 0.97, C154 1.43"}, "bader_charges_e": {"N103": -1.97, "H127": 0.58, "C154": 0.77, "O155": -1.16}, "gap_eV": {"r²SCAN+rVV10": 4.67, "HSE06-D3(BJ)": 5.06}, "dipole_e_Å": -0.94}], "notes_on_the_results": {"doubts": ["Another proposed path, which might be lower, came to nothing in DFT. A fragment took another site first."]}}], "rates": {"about": "Rates are by transition-state theory, from each named method's energies on r²SCAN+rVV10's structures, with a value for each temperature. The spread is the range of the methods' logarithms. rev-vdW-DF2 and optB88-vdW are close kin, so their agreement shows little. Gases are ideal, with their translation, rigid rotation, symmetry number and spin. Calculated vibrations are r²SCAN+rVV10's harmonic ones, of the whole molecule and of the surface's light atoms that it engages. A small imaginary one counts as real, and any under 50 cm⁻¹ is raised to that. Estimated vibrations come from a rule of ours, which turns a gas's rigid motions into soft vibrations and is fitted to calculated ones, so their prefactors are only typical ones. On 919 calculated states, most of them outside that fit, it misses the free energy's thermal part by 12% on average (about 13-fold in a rate at 280 °C), and by far more with bulky ligands, so it's shifted to match a like calculated state where there is one. Every site is taken to cover 0.2 nm², to match the calculated one, to ignore its neighbours and to trap each molecule that strikes it while it's empty. Desorption follows from that by detailed balance. “At once” marks a constant over kT/h, about 10¹³ s⁻¹, where this theory fails and no spread is given. A reaction's rate is how fast an unreacted site is converted for good, if that were its only reaction. A product can fall back until its by-product leaves, or until a further step uses it up, which is assumed to take a second. Only the time that a site spends unreacted is counted, so a rate can exceed that step's. The rate includes the wait for a molecule, so it can't exceed the collisions, and methods that all reach that limit may still differ on the barrier. Tunnelling, other conformers and a weakly bound molecule's free gliding are left out, so the spread isn't the whole error. These are single steps on an ideal face, and not rates of growth.", "celsius": [150, 250, 350, 450], "gas_pressure_Pa": 10, "log10_collisions_with_a_site_per_second": [4.5, 4.4, 4.4, 4.4], "the_whole_molecule": {"vibrations": "calculated", "entropy_of_adsorption_J_per_mol_K_at_250_C_and_1_bar": -163, "desorption": {"log10_prefactor_per_second_at_250_C": 16.7, "arrhenius_activation_energy_eV_at_250_C": {"r²SCAN+rVV10": 0.66, "rev-vdW-DF2": 0.57, "optB88-vdW": 0.72, "HSE06-D3(BJ)": 0.63, "ωB97M-V": 0.68}, "log10_rate_constant_per_second": {"r²SCAN+rVV10": [8.8, 10.3, 11.3, 12.1], "rev-vdW-DF2": [9.9, 11.2, 12.1, 12.7], "optB88-vdW": [8.1, 9.8, 10.9, 11.6], "HSE06-D3(BJ)": [9.2, 10.7, 11.6, 12.3], "ωB97M-V": [8.7, 10.2, 11.2, 12.0], "spread": [1.8, 1.4, 1.2, 1.1]}}, "log10_share_of_sites_taken_if_it_did_not_react": {"r²SCAN+rVV10": [-4.3, -5.9, -7.0, -7.7], "rev-vdW-DF2": [-5.4, -6.8, -7.7, -8.3], "optB88-vdW": [-3.6, -5.3, -6.5, -7.3], "HSE06-D3(BJ)": [-4.7, -6.2, -7.2, -7.9], "ωB97M-V": [-4.2, -5.8, -6.9, -7.6], "spread": [1.8, 1.5, 1.2, 1.0]}}, "reactions": [{"equation": "O–H* + butanal → O–(butanal·H)*", "note": "By r²SCAN+rVV10 at 150 °C its product mostly falls back, so its rate rests on the assumed further step, and would be higher if that is quicker.", "vibrations": "calculated and estimated", "over_its_transition_state_from_the_bound_molecule": {"log10_prefactor_per_second_at_250_C": 11.1, "arrhenius_activation_energy_eV_at_250_C": {"r²SCAN+rVV10": 0.83, "rev-vdW-DF2": 0.81, "optB88-vdW": 0.86, "HSE06-D3(BJ)": 0.87, "ωB97M-V": 0.97}, "log10_rate_constant_per_second": {"r²SCAN+rVV10": [1.2, 3.1, 4.4, 5.3], "rev-vdW-DF2": [1.5, 3.3, 4.6, 5.5], "optB88-vdW": [0.9, 2.8, 4.1, 5.1], "HSE06-D3(BJ)": [0.7, 2.7, 4.1, 5.0], "ωB97M-V": [-0.5, 1.8, 3.3, 4.4], "spread": [2.0, 1.5, 1.3, 1.1]}}, "log10_reverse_rate_constant_per_second": {"r²SCAN+rVV10": [2.5, 4.6, 5.9, 7.0], "rev-vdW-DF2": [3.3, 5.2, 6.5, 7.4], "optB88-vdW": [3.2, 5.1, 6.4, 7.3], "HSE06-D3(BJ)": [1.3, 3.6, 5.1, 6.3], "ωB97M-V": [0.6, 3.0, 4.6, 5.8], "spread": [2.7, 2.2, 1.9, 1.6]}, "log10_rate_of_first_reaching_its_product_per_site_per_second": {"r²SCAN+rVV10": [-3.1, -2.8, -2.5, -2.4], "rev-vdW-DF2": [-3.9, -3.4, -3.1, -2.8], "optB88-vdW": [-2.8, -2.5, -2.3, -2.2], "HSE06-D3(BJ)": [-4.0, -3.5, -3.2, -2.9], "ωB97M-V": [-4.6, -4.0, -3.6, -3.3], "spread": [1.8, 1.5, 1.3, 1.1]}, "log10_rate_per_site_per_second_if_it_were_the_only_reaction": {"r²SCAN+rVV10": [-5.6, -7.3, -8.5, -9.3], "rev-vdW-DF2": [-7.2, -8.6, -9.6, -10.3], "optB88-vdW": [-5.9, -7.6, -8.7, -9.5], "HSE06-D3(BJ)": [-5.3, -7.1, -8.3, -9.1], "ωB97M-V": [-5.3, -7.0, -8.2, -9.1], "spread": [1.9, 1.6, 1.4, 1.2]}}, {"equation": "N–H* + butanal → N–(butanal·H)*", "note": "By r²SCAN+rVV10 at 150 °C its product mostly falls back, so its rate rests on the assumed further step, and would be higher if that is quicker.", "vibrations": "calculated and estimated", "over_its_transition_state_from_the_bound_molecule": {"log10_prefactor_per_second_at_250_C": 11.1, "log10_rate_constant_per_second": {"r²SCAN+rVV10": [-17.2, -11.8, -8.1, -5.5], "rev-vdW-DF2": [-16.5, -11.2, -7.7, -5.1], "optB88-vdW": [-17.1, -11.7, -8.1, -5.4], "HSE06-D3(BJ)": [-17.8, -12.3, -8.6, -5.8], "ωB97M-V": [-19.2, -13.4, -9.5, -6.6], "spread": [2.7, 2.2, 1.8, 1.5]}}, "log10_rate_per_site_per_second_if_it_were_the_only_reaction": {"r²SCAN+rVV10": [-25.7, -23.6, -22.1, -21.0], "rev-vdW-DF2": [-27.1, -24.7, -23.1, -21.9], "optB88-vdW": [-26.2, -24.0, -22.5, -21.4], "HSE06-D3(BJ)": [-25.3, -23.3, -21.9, -20.8], "ωB97M-V": [-25.1, -23.1, -21.7, -20.7], "spread": [2.0, 1.6, 1.4, 1.2]}}]}, "notes_on_the_results": {"doubts": ["The crystal's own narrow channels run straight through the slab, to its held back. Its lowest empty level lies at its back."]}, "run_times": ["placing of the adsorbate's starts, by geometry alone: 5 s on 4 vCPUs (Intel Xeon).", "relaxations with a learned potential, and not DFT, 2 runs (163 atoms): 3 to 60 s each on one shared H100.", "anneals by molecular dynamics, and relaxations with a learned potential, and not DFT, 3 runs (163 atoms): 26 to 60 s each on one shared H100.", "search for poses with the learned potential PET-MAD-S 1.6.0 and D3 (163 atoms): 1,891 s on 16 vCPUs (AMD EPYC).", "r²SCAN+rVV10 relaxation, with the learned potential PET-MAD choosing the steps, 11 runs (150 to 163 atoms): 41 to 108 s each on 16 vCPUs (AMD EPYC, Intel Xeon).", "r²SCAN+rVV10 single point, with a search for lower electronic states, 14 runs (150 to 163 atoms): 51 to 117 s each on 16 vCPUs (AMD EPYC, Intel Xeon).", "r²SCAN+rVV10 relaxation of a molecule in the DFT code, with the learned potential PET-MAD choosing the steps (13 atoms): 31 s on 8 vCPUs (AMD EPYC).", "r²SCAN+rVV10 single point of a molecule in the DFT code, with a search for lower electronic states (13 atoms): 35 s on 8 vCPUs (AMD EPYC).", "search for the step's paths with the learned potential PET-MAD and D3(BJ), 2 runs (163 atoms): 3,820 to 9,000 s each on 16 vCPUs (AMD EPYC, Intel Xeon).", "first guesses at the step's saddles with the learned potential PET-MAD and D3(BJ), 2 runs (163 atoms): 585 to 603 s each on 16 vCPUs (AMD EPYC).", "searches for saddles and their ends with a learned potential, and not DFT, 6 runs (163 atoms): 20 to 766 s each on one shared H100.", "turning groups about their bonds, with no energies, 2 runs: 3 s each on 4 vCPUs (AMD EPYC).", "checks of the proposed structures with the learned potential PET-MAD and D3(BJ), 2 runs (163 atoms): 291 to 425 s each on 8 vCPUs (AMD EPYC).", "r²SCAN+rVV10 search for saddles and their ends in the DFT code, with the learned potential PET-MAD choosing the steps, 2 runs (163 atoms): 1,685 to 5,912 s each on 16 vCPUs (AMD EPYC).", "rev-vdW-DF2 single point of a molecule in the DFT code, with a search for lower electronic states (13 atoms): 27 s on 8 vCPUs (AMD EPYC).", "optB88-vdW single point of a molecule in the DFT code, with a search for lower electronic states (13 atoms): 20 s on 8 vCPUs (AMD EPYC).", "HSE06-D3(BJ) single point of a molecule in the DFT code, with a search for lower electronic states (13 atoms): 37 s on 8 vCPUs (AMD EPYC).", "ωB97M-V single point of a molecule in the DFT code, with a search for lower electronic states (13 atoms): 95 s on 8 vCPUs (AMD EPYC).", "rev-vdW-DF2 single point, with a search for lower electronic states, 3 runs (150 to 163 atoms): 35 to 72 s each on 16 vCPUs (AMD EPYC, Intel Xeon).", "optB88-vdW single point, with a search for lower electronic states, 3 runs (150 to 163 atoms): 47 to 76 s each on 16 vCPUs (AMD EPYC).", "HSE06-D3(BJ) single point, with a search for lower electronic states, 3 runs (150 to 163 atoms): 13 to 21 s each on one H200.", "ωB97M-V single point, with a search for lower electronic states, 3 runs (150 to 163 atoms): 34 to 39 s each on one H200.", "rev-vdW-DF2 single points on 3 structures in the DFT code, with a search for lower electronic states (163 atoms): 236 s on 16 vCPUs (AMD EPYC).", "optB88-vdW single points on 3 structures in the DFT code, with a search for lower electronic states (163 atoms): 173 s on 16 vCPUs (AMD EPYC).", "HSE06-D3(BJ) single points on 3 structures in the DFT code, with a search for lower electronic states (163 atoms): 51 s on one H200.", "ωB97M-V single points on 3 structures in the DFT code, with a search for lower electronic states (163 atoms): 95 s on one H100.", "rev-vdW-DF2 single points on 4 structures in the DFT code, with a search for lower electronic states (163 atoms): 227 s on 16 vCPUs (AMD EPYC).", "optB88-vdW single points on 4 structures in the DFT code, with a search for lower electronic states (163 atoms): 227 s on 16 vCPUs (AMD EPYC).", "HSE06-D3(BJ) single points on 4 structures in the DFT code, with a search for lower electronic states (163 atoms): 70 s on one H200.", "ωB97M-V single points on 4 structures in the DFT code, with a search for lower electronic states (163 atoms): 147 s on one H100.", "r²SCAN+rVV10 force constants by finite differences in the DFT code, 9 runs (150 to 163 atoms): 171 to 959 s each on 16 vCPUs (AMD EPYC).", "r²SCAN+rVV10 force constants by finite differences in the DFT code (13 atoms): 413 s on 8 vCPUs (AMD EPYC).", "single points of a molecule or a capped cluster in HSE06-D3(BJ), ωB97M-V, r²SCAN+rVV10, in a triple-zeta basis, in the DFT code, 5 runs (13 to 29 atoms): 8 to 49 s each on 8 vCPUs (AMD EPYC, Intel Xeon).", "CCSD(T) of a molecule or a capped cluster in a triple-zeta basis, with MP2 in a quadruple-zeta one, in the DFT code (16 atoms): 46 s on 16 vCPUs (AMD EPYC).", "CCSD(T) of a molecule or a capped cluster in a triple-zeta basis, with MP2 in a quadruple-zeta one, in the DFT code (13 atoms): 59 s on 8 vCPUs (AMD EPYC).", "CCSD(T) of a molecule or a capped cluster in a triple-zeta basis, with MP2 in a quadruple-zeta one, in the DFT code, 3 runs (29 atoms): 205 to 221 s each on 32 vCPUs (AMD EPYC, Intel Xeon)."]}